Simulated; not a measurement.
{"formula": "Ca3Ga2O6", "space_group": "I4/mmm", "property": "surface energy and band edges", "of": {"face": "(1 0 3)", "terminations": ["2 O, with Ga at 0.19 Å and Ca at 0.81 Å beneath it as cut", "O, with Ca at 1.14 Å beneath it as cut"]}, "method": {"name": "r²SCAN on a slab", "program": "dft"}, "notes": ["The cut isn't flat, but goes round some atoms.", "The cut breaks 24.1 Ca–O (2.44 to 2.68 Å) and 7.2 Ga–O (1.85 to 1.92 Å) bonds per nm², for the two new faces together.", "The slab's two sides differ, so its energy and stress are their means, and any pair of numbers is in the order of the terminations.", "The slab is bare and stoichiometric. A learned potential (PET-OMat) chose its cut and starting positions, from which r²SCAN relaxed it, with its middle held.", "The remaining notes are on the crystal's structure and ground state.", "The gap in r²SCAN is typically 20 to 30% too narrow, by our tests."], "caution": "Some of these results are doubtful; see the notes after them.", "structure": {"cell": {"a": 3.766, "c": 18.958}, "sites": [["Ca", "2a", 0, 0, 0], ["Ca", "4e", 0, 0, 0.1821], ["Ga", "4e", 0, 0, 0.3977], ["O", "4e", 0, 0, 0.2999], ["O", "8g", 0, 0.5, 0.0818]], "relaxed_in": "r²SCAN", "starting_structure": "a calculated one from the Open Quantum Materials Database", "slab": {"atoms": 66, "thickness_A": 19.4, "surface_cell": {"a": 3.77, "b": 11.19, "gamma": 99.7}}}, "values": {"mean_surface_energy_J_per_m2": null, "ionisation_energy_eV": null, "electron_affinity_eV": null}, "ground_state": {"method": "r²SCAN", "program": "dft", "energy_above_hull_meV_per_atom": 68, "magnetic_order": "none"}, "notes_on_the_results": {"notes": ["More than 3.5 Å below the face, neighbouring atoms move 0.5 Å against each other as the slab relaxes, so it may no longer be a piece of this crystal. So its figures are unreliable, and none is given as a value."], "on_the_method": {"known_error": "None applies, since it gives no value."}}, "run_times": {"this_property": ["The learned potential PET-OMat, first guess at the structure, which DFT may not use (11 atoms): 10 s on 4 vCPUs (Intel Xeon).", "The learned potential PET-OMat, screening and relaxations of candidate slabs, 3 runs (at most 128 atoms): from 75 s (1 face) to 8.6 min (13 faces) on 16 vCPUs (AMD EPYC), summing to 12 min.", "r²SCAN relaxation in a fixed cell, 6 runs (cell with vacuum): from 18 s (33 atoms, 10 k-points, 6 steps) to 75 s (66 atoms, 10 k-points, 9 steps) on 16 vCPUs (AMD EPYC), summing to 3.9 min.", "r²SCAN single point, 9 runs: from 16 s (33 atoms, 18 k-points, cell with vacuum) to 4.2 min (66 atoms, 75 k-points, cell with vacuum) on 16 vCPUs (AMD EPYC), summing to 8.1 min.", "r²SCAN single point, 3 runs: from 12 s (11 atoms, 96 k-points) to 36 s (44 atoms, 8 k-points, cell with vacuum) on 4 vCPUs (AMD EPYC), summing to 76 s.", "r²SCAN single point, 2 runs: 16 s (22 atoms, 54 k-points) and 20 s (11 atoms, 126 k-points) on 4 vCPUs.", "r²SCAN single point with band energies, 3 runs (cell with vacuum): from 60 s (55 atoms, 18 k-points, bands at 24 k-points) to 95 s (66 atoms, 12 k-points, bands at 24 k-points) on 16 vCPUs (AMD EPYC), summing to 4.0 min.", "r²SCAN single point with band energies, 2 runs (11 atoms, bands at 1 k-point): 6 s (64 k-points) and 7 s (72 k-points) on 4 vCPUs (AMD EPYC).", "HSE06 single point with band energies (11 atoms, 72 k-points, bands at 1 k-point): 9 s on 16 vCPUs (AMD EPYC).", "HSE06 single point, 2 runs (8 k-points, cell with vacuum): 51 s (33 atoms) and 75 s (44 atoms) on 16 vCPUs (AMD EPYC).", "Together these used 8.3 vCPU-hours.", "These runs were for 3 cuts of its faces together."]}}